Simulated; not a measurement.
{"material": "Si₀.₁₂₅Ge₀.₇₈₁₂₅Sn₀.₀₉₃₇₅/Ge on Ge(001)", "family": "junctions of silicon, germanium and tin", "design": {"substrate": "Ge", "face": "001", "first": "Si0.125Ge0.78125Sn0.09375", "second": "Ge"}, "junction": "Si₀.₁₂₅Ge₀.₇₈₁₂₅Sn₀.₀₉₃₇₅/Ge on Ge(001)", "substrate": "Ge", "face": "001", "method": "VASP. Each layer is strained to the substrate's lattice and relaxed in r²SCAN+rVV10. Its band edges are HSE06's, plus the shift that spin–orbit coupling gives the valence edge in r²SCAN. A superlattice of the two, relaxed in r²SCAN, lines them up. An alloy's conduction edge is the centre of its lowest unfolded valley. Its valence edge comes from the centre of its cell's three top levels, split again by the standard three-band formula, with its parents' calculated splitting under this strain and the cell's own strength of spin–orbit coupling.", "check_against_measurements": {"summary": "Against 19 measured junctions on (001), the barrier for holes missed by 0.10 eV on average, which passed narrowly. Most were measured by only one laboratory each, 17 have pure silicon as one side, and only three differ in tin, by up to 10%. The four barriers for electrons all join silicon to alloys with at most 35% germanium, so those in germanium-rich or tin alloys are unchecked, as are junctions of germanium with its tin alloys, the (110) face and the gaps.", "properties": {"barrier for holes": {"bar": "met", "least_change_taken_as_resolved": "0.2 eV"}, "barrier for electrons": {"bar": "missed, with only four measured junctions against the six needed, though those were 0.05 eV off on average", "least_change_taken_as_resolved": "0.2 eV"}}}, "limits": "The atoms are at rest and the interfaces abrupt. Each layer is taken as coherent and uniform, whether or not it could be grown so. This method's gaps are mostly too small, by up to about 0.3 eV in cubic III–V compounds, 0.5 in cubic II–VI ones and 0.9 in ZnO, so it can close a narrow gap that is really open. Against the centre of the top levels in cells of 256 atoms, in r²SCAN without spin–orbit coupling, an alloy's valence edge was mostly within 0.04 eV, but up to 0.12 too low in alloys of very unlike anions, whose highest, partly localised level lay up to 0.18 above it. The small cell also mixes the valleys, so the conduction edge can lie 0.3 eV above the cell's lowest level, and is then uncertain by about 0.1.", "definition": "A barrier is the step in energy that a carrier meets in passing from the first layer into the second, as the mean of the superlattice's two interfaces. For electrons it is the second layer's conduction edge less the first's, and for holes the first layer's valence edge less the second's.", "barriers_eV": {"HSE06": {"electrons": -0.012, "holes": 0.073}, "HSE06 with spin–orbit coupling": {"electrons": -0.012, "holes": 0.081}}, "alignment_as_calculated": "of type II, with electrons in the second layer and holes in the first, whose edges lie 0.63 eV apart, though its smaller barrier is near enough to zero for the method's error to change the type", "first_layer": {"material": "Si0.125Ge0.78125Sn0.09375", "cell": "one special quasirandom structure of 32 atoms", "unstrained_a_by_Vegards_law_A": 5.706, "mean_strain_in_plane_percent": -0.98, "strain_along_growth_axis_percent": 0.75, "mean_tensile_stress_in_plane_GPa": -1.4, "mean_bond_lengths_A": {"Ge–Ge": 2.449, "Ge–Sn": 2.567, "Si–Ge": 2.413, "Si–Si": 2.376, "Si–Sn": 2.555, "Sn–Sn": 2.695}, "band_gap_eV": {"HSE06": 0.751, "HSE06 with spin–orbit coupling": 0.646}, "HSE06_valleys_above_conduction_edge_eV": {"L": [0.01, 0.01, 0.02, 0.0], "Δ": [0.08, 0.08, 0.19], "X": [0.16, 0.23, 0.26], "Γ": [0.2]}, "splitting_of_top_two_valence_bands_from_its_parents_under_this_strain_eV": 0.082, "small_cells_own_highest_level_above_the_valence_edge_eV": 0.02, "structure_before_relaxing": {"cell_A": [[7.99, 0.0, 0.0], [0.0, 7.99, 0.0], [0.0, 0.0, 11.518]], "symbols": ["Ge", "Ge", "Ge", "Ge", "Ge", "Ge", "Ge", "Ge", "Ge", "Si", "Si", "Ge", "Sn", "Sn", "Ge", "Ge", "Ge", "Ge", "Ge", "Si", "Ge", "Ge", "Ge", "Si", "Ge", "Ge", "Ge", "Sn", "Ge", "Ge", "Ge", "Ge"], "positions_A": [[0.0, 0.0, 0.72], [1.998, 0.0, 2.16], [1.998, 1.998, 3.599], [0.0, 1.998, 5.039], [0.0, 0.0, 6.479], [1.998, 0.0, 7.919], [1.998, 1.998, 9.359], [0.0, 1.998, 10.798], [0.0, 3.995, 0.72], [1.998, 3.995, 2.16], [1.998, 5.993, 3.599], [0.0, 5.993, 5.039], [0.0, 3.995, 6.479], [1.998, 3.995, 7.919], [1.998, 5.993, 9.359], [0.0, 5.993, 10.798], [3.995, 0.0, 0.72], [5.993, 0.0, 2.16], [5.993, 1.998, 3.599], [3.995, 1.998, 5.039], [3.995, 0.0, 6.479], [5.993, 0.0, 7.919], [5.993, 1.998, 9.359], [3.995, 1.998, 10.798], [3.995, 3.995, 0.72], [5.993, 3.995, 2.16], [5.993, 5.993, 3.599], [3.995, 5.993, 5.039], [3.995, 3.995, 6.479], [5.993, 3.995, 7.919], [5.993, 5.993, 9.359], [3.995, 5.993, 10.798]]}, "structure_after_relaxing": {"cell_A": [[7.99, 0.0, 0.0], [0.0, 7.99, 0.0], [0.0, 0.0, 11.497]], "symbols": ["Ge", "Ge", "Ge", "Ge", "Ge", "Ge", "Ge", "Ge", "Ge", "Si", "Si", "Ge", "Sn", "Sn", "Ge", "Ge", "Ge", "Ge", "Ge", "Si", "Ge", "Ge", "Ge", "Si", "Ge", "Ge", "Ge", "Sn", "Ge", "Ge", "Ge", "Ge"], "positions_A": [[-0.013, 0.017, 0.733], [2.008, -0.003, 2.129], [2.042, 2.009, 3.57], [-0.005, 1.906, 4.922], [0.011, 0.007, 6.448], [1.989, 0.029, 7.933], [2.021, 1.896, 9.491], [-0.012, 1.985, 10.817], [0.029, 3.977, 0.732], [1.99, 3.997, 2.149], [1.936, 5.981, 3.456], [0.024, 6.098, 4.885], [-0.076, 4.009, 6.38], [2.072, 3.974, 8.008], [2.011, 6.1, 9.437], [-0.017, 6.006, 10.81], [4.008, 0.028, 0.722], [5.982, 0.024, 2.112], [5.951, 1.963, 3.577], [4.008, 1.975, 5.014], [3.986, 0.103, 6.514], [6.0, 0.019, 7.915], [5.964, 1.981, 9.414], [3.999, 1.972, 10.836], [3.964, 3.973, 0.725], [6.0, 3.971, 2.134], [6.054, 6.022, 3.468], [3.979, 5.996, 4.991], [4.082, 3.871, 6.444], [5.925, 3.971, 7.996], [5.968, 6.005, 9.361], [4.004, 6.023, 10.831]]}}, "second_layer": {"material": "Ge", "cell": "four atoms", "unstrained_a_by_Vegards_law_A": 5.65, "mean_strain_in_plane_percent": 0.0, "strain_along_growth_axis_percent": 0.0, "mean_tensile_stress_in_plane_GPa": -0.0, "mean_bond_lengths_A": {"Ge–Ge": 2.447}, "band_gap_eV": {"HSE06": 0.812, "HSE06 with spin–orbit coupling": 0.716}, "HSE06_valleys_above_conduction_edge_eV": {"L": [-0.0, -0.0, 0.0, 0.0], "Γ": [0.09], "Δ": [0.24, 0.24, 0.24], "X": [0.44, 0.44, 0.44]}, "r2SCAN_splitting_of_top_two_valence_bands_eV": 0.0, "structure_before_relaxing": {"cell_A": [[3.995, 0.0, 0.0], [0.0, 3.995, 0.0], [0.0, 0.0, 5.65]], "symbols": ["Ge", "Ge", "Ge", "Ge"], "positions_A": [[0.0, 0.0, 0.706], [1.998, 0.0, 2.119], [1.998, 1.998, 3.531], [0.0, 1.998, 4.944]]}, "structure_after_relaxing": {"cell_A": [[3.995, 0.0, 0.0], [0.0, 3.995, 0.0], [0.0, 0.0, 5.65]], "symbols": ["Ge", "Ge", "Ge", "Ge"], "positions_A": [[0.0, 0.0, 0.706], [1.998, 0.0, 2.119], [1.998, 1.998, 3.531], [0.0, 1.998, 4.944]]}}, "superlattice_before_relaxing": {"cell_A": [[7.99, 0.0, 0.0], [0.0, 7.99, 0.0], [0.0, 0.0, 34.196]], "symbols": ["Ge", "Ge", "Ge", "Ge", "Ge", "Ge", "Ge", "Ge", "Ge", "Si", "Si", "Ge", "Sn", "Sn", "Ge", "Ge", "Ge", "Ge", "Ge", "Si", "Ge", "Ge", "Ge", "Si", "Ge", "Ge", "Ge", "Sn", "Ge", "Ge", "Ge", "Ge", "Ge", "Ge", "Ge", "Ge", "Ge", "Si", "Si", "Ge", "Ge", "Ge", "Ge", "Si", "Ge", "Ge", "Ge", "Sn", "Ge", "Ge", "Ge", "Ge", "Ge", "Ge", "Ge", "Ge", "Ge", "Ge", "Ge", "Ge", "Ge", "Ge", "Ge", "Ge", "Ge", "Ge", "Ge", "Ge", "Ge", "Ge", "Ge", "Ge", "Ge", "Ge", "Ge", "Ge", "Ge", "Ge", "Ge", "Ge", "Ge", "Ge", "Ge", "Ge", "Ge", "Ge", "Ge", "Ge", "Ge", "Ge", "Ge", "Ge", "Ge", "Ge", "Ge", "Ge"], "positions_A": [[7.977, 0.017, 0.733], [2.008, 7.988, 2.129], [2.042, 2.009, 3.57], [7.985, 1.906, 4.922], [0.011, 0.007, 6.448], [1.989, 0.029, 7.933], [2.021, 1.896, 9.491], [7.978, 1.985, 10.817], [0.029, 3.977, 0.732], [1.99, 3.997, 2.149], [1.936, 5.981, 3.456], [0.024, 6.098, 4.885], [7.915, 4.009, 6.38], [2.072, 3.974, 8.008], [2.011, 6.1, 9.437], [7.974, 6.006, 10.81], [4.008, 0.028, 0.722], [5.982, 0.024, 2.112], [5.951, 1.963, 3.577], [4.008, 1.975, 5.014], [3.986, 0.103, 6.514], [6.0, 0.019, 7.915], [5.964, 1.981, 9.414], [3.999, 1.972, 10.836], [3.964, 3.973, 0.725], [6.0, 3.971, 2.134], [6.054, 6.022, 3.468], [3.979, 5.996, 4.991], [4.082, 3.871, 6.444], [5.925, 3.971, 7.996], [5.968, 6.005, 9.361], [4.004, 6.023, 10.831], [7.977, 0.017, 12.23], [2.008, 7.988, 13.626], [2.042, 2.009, 15.067], [7.985, 1.906, 16.42], [0.029, 3.977, 12.229], [1.99, 3.997, 13.646], [1.936, 5.981, 14.953], [0.024, 6.098, 16.382], [4.008, 0.028, 12.219], [5.982, 0.024, 13.609], [5.951, 1.963, 15.074], [4.008, 1.975, 16.511], [3.964, 3.973, 12.222], [6.0, 3.971, 13.631], [6.054, 6.022, 14.965], [3.979, 5.996, 16.488], [7.99, 7.99, 17.952], [1.998, 7.99, 19.364], [1.998, 1.998, 20.777], [7.99, 1.998, 22.189], [7.99, 7.99, 23.602], [1.998, 7.99, 25.014], [1.998, 1.998, 26.427], [7.99, 1.998, 27.839], [7.99, 7.99, 29.252], [1.998, 7.99, 30.664], [1.998, 1.998, 32.077], [7.99, 1.998, 33.489], [7.99, 3.995, 17.952], [1.998, 3.995, 19.364], [1.998, 5.993, 20.777], [7.99, 5.993, 22.189], [7.99, 3.995, 23.602], [1.998, 3.995, 25.014], [1.998, 5.993, 26.427], [7.99, 5.993, 27.839], [7.99, 3.995, 29.252], [1.998, 3.995, 30.664], [1.998, 5.993, 32.077], [7.99, 5.993, 33.489], [3.995, 7.99, 17.952], [5.993, 7.99, 19.364], [5.993, 1.998, 20.777], [3.995, 1.998, 22.189], [3.995, 7.99, 23.602], [5.993, 7.99, 25.014], [5.993, 1.998, 26.427], [3.995, 1.998, 27.839], [3.995, 7.99, 29.252], [5.993, 7.99, 30.664], [5.993, 1.998, 32.077], [3.995, 1.998, 33.489], [3.995, 3.995, 17.952], [5.993, 3.995, 19.364], [5.993, 5.993, 20.777], [3.995, 5.993, 22.189], [3.995, 3.995, 23.602], [5.993, 3.995, 25.014], [5.993, 5.993, 26.427], [3.995, 5.993, 27.839], [3.995, 3.995, 29.252], [5.993, 3.995, 30.664], [5.993, 5.993, 32.077], [3.995, 5.993, 33.489]]}, "superlattice_after_relaxing": {"cell_A": [[7.99, 0.0, 0.0], [0.0, 7.99, 0.0], [0.0, 0.0, 34.196]], "symbols": ["Ge", "Ge", "Ge", "Ge", "Ge", "Ge", "Ge", "Ge", "Ge", "Si", "Si", "Ge", "Sn", "Sn", "Ge", "Ge", "Ge", "Ge", "Ge", "Si", "Ge", "Ge", "Ge", "Si", "Ge", "Ge", "Ge", "Sn", "Ge", "Ge", "Ge", "Ge", "Ge", "Ge", "Ge", "Ge", "Ge", "Si", "Si", "Ge", "Ge", "Ge", "Ge", "Si", "Ge", "Ge", "Ge", "Sn", "Ge", "Ge", "Ge", "Ge", "Ge", "Ge", "Ge", "Ge", "Ge", "Ge", "Ge", "Ge", "Ge", "Ge", "Ge", "Ge", "Ge", "Ge", "Ge", "Ge", "Ge", "Ge", "Ge", "Ge", "Ge", "Ge", "Ge", "Ge", "Ge", "Ge", "Ge", "Ge", "Ge", "Ge", "Ge", "Ge", "Ge", "Ge", "Ge", "Ge", "Ge", "Ge", "Ge", "Ge", "Ge", "Ge", "Ge", "Ge"], "positions_A": [[8.009, 0.03, 0.701], [2.01, 7.987, 2.134], [2.044, 2.004, 3.582], [7.978, 1.9, 4.925], [0.008, 0.011, 6.462], [1.992, 0.029, 7.94], [2.026, 1.888, 9.504], [7.974, 1.979, 10.819], [0.035, 3.964, 0.753], [1.982, 3.999, 2.18], [1.926, 5.987, 3.471], [0.016, 6.108, 4.897], [7.91, 4.007, 6.386], [2.076, 3.973, 8.017], [2.016, 6.105, 9.449], [7.97, 6.01, 10.814], [3.974, -0.003, 0.677], [5.979, 0.026, 2.056], [5.946, 1.947, 3.566], [4.01, 1.969, 5.019], [3.986, 0.1, 6.518], [5.996, 0.019, 7.922], [5.957, 1.975, 9.423], [4.002, 1.957, 10.86], [3.959, 4.002, 0.779], [6.006, 3.971, 2.154], [6.06, 6.041, 3.456], [3.983, 6.0, 4.986], [4.085, 3.872, 6.443], [5.919, 3.97, 8.007], [5.963, 6.009, 9.37], [4.007, 6.036, 10.854], [7.964, 0.017, 12.244], [1.979, 7.987, 13.653], [2.022, 2.032, 15.065], [8.003, 2.013, 16.485], [0.028, 3.976, 12.218], [1.988, 3.996, 13.626], [1.916, 5.957, 14.948], [0.041, 5.975, 16.438], [4.018, 0.027, 12.283], [6.008, 0.024, 13.689], [5.969, 2.017, 15.113], [3.984, 2.012, 16.491], [3.963, 3.971, 12.216], [5.999, 3.97, 13.613], [6.073, 5.973, 15.002], [3.957, 5.979, 16.466], [8.008, 7.984, 17.871], [1.985, 8.014, 19.339], [1.97, 1.994, 20.785], [7.987, 1.994, 22.21], [7.99, 7.976, 23.595], [2.003, 7.986, 25.001], [2.0, 1.995, 26.418], [7.989, 1.994, 27.834], [7.985, 7.991, 29.263], [1.999, 7.986, 30.673], [2.004, 2.01, 32.062], [8.008, 2.01, 33.478], [8.005, 4.002, 17.902], [1.986, 3.971, 19.356], [2.007, 5.996, 20.734], [7.99, 5.995, 22.147], [7.99, 4.009, 23.591], [2.003, 4.0, 25.001], [2.003, 5.995, 26.424], [7.988, 5.997, 27.835], [7.986, 3.995, 29.243], [1.995, 4.001, 30.65], [1.989, 5.981, 32.085], [8.001, 5.98, 33.533], [3.984, 8.103, 17.936], [6.011, 8.008, 19.309], [6.024, 1.991, 20.762], [4.002, 1.995, 22.156], [3.999, 7.99, 23.577], [5.99, 7.985, 25.002], [5.993, 1.996, 26.415], [3.998, 1.995, 27.839], [4.001, 7.987, 29.263], [5.991, 7.989, 30.696], [5.986, 2.013, 32.1], [3.975, 2.023, 33.509], [3.988, 3.881, 17.967], [6.011, 3.978, 19.335], [5.989, 5.999, 20.723], [4.0, 5.995, 22.156], [3.999, 3.995, 23.575], [5.991, 4.0, 25.003], [5.989, 5.995, 26.421], [3.999, 5.996, 27.84], [4.0, 3.999, 29.25], [5.995, 3.997, 30.669], [6.0, 5.978, 32.108], [3.984, 5.97, 33.501]]}, "run_times": ["r²SCAN+rVV10 relaxation of a strained layer in VASP, 2 runs (4 to 32 atoms): 76 to 2,229 s each on 16 vCPUs (AMD EPYC, Intel Xeon).", "r²SCAN and HSE06 levels of a strained layer in VASP, 2 runs (4 to 32 atoms): 237 to 2,617 s each on 16 vCPUs (AMD EPYC, Intel Xeon).", "r²SCAN levels of a strained layer, without and with spin–orbit coupling, in VASP, 2 runs (4 to 32 atoms): 44 to 700 s each on 16 vCPUs (AMD EPYC).", "r²SCAN relaxation of the superlattice in VASP (96 atoms): 2,829 s on 60 vCPUs (AMD EPYC)."]}